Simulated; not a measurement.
{"formula": "ScSb3Te6", "space_group": "R-3m", "property": "point defect", "of": {"defect": "Mn on Sc's site"}, "method": {"name": "HSE06 supercell at one k-point, with the atoms relaxed from where r²SCAN+rVV10 left them after a search in PBEsol, and corrected for its size, with r²SCAN+rVV10's changes of energy in a larger supercell of 120 atoms", "program": "VASP 6.6.1, with our DFT code for the band gap and the permittivities, and pydefect 0.10.1 for the correction", "known_error": "Twelve levels of V to Ni in five semiconductors, none an oxide or halide, lay 0.2 eV too near the valence band on average and up to 0.75; those tests had no larger supercell and no relaxation in the hybrid."}, "notes": ["Charges from +5 to −2 were calculated, in a supercell of 60 atoms whose images lie 11.5 Å apart. There, at one mean-value k-point, away from Γ, VASP relaxed 49 defect structures with PBEsol, and then, with r²SCAN+rVV10, the best at each charge that the defect held. A relaxation stops, often at its first step in the second functional, once it is predicted to gain under 4 meV more in the first or 8 meV in the second, and that gain is counted. One that runs out of steps may have up to 50 meV left. The size correction (after Kumagai and Oba) uses a static permittivity of 17 to 76 by axis.", "Where Mn has a partly filled d or f shell, its levels are less sure, since its starting structures and spins are r²SCAN's, and a hybrid too can misplace such a shell.", "Only the nearest neighbours are listed, so longer bonds may be left out.", "The remaining notes are on the crystal's structure and ground state.", "Without spin–orbit coupling, a narrow gap in r²SCAN+rVV10 of a compound of Sb, Te, Hg or Tl can be too wide as well as too narrow."], "caution": "Some of these results are doubtful; see the notes after them.", "structure": {"cell": {"a": 8.486, "c": 31.159}, "sites": [["Sc", "6c", 0, 0, 0.3897], ["Sb", "18h", 0.166, 0.834, 0.9348], ["Te", "3a", 0, 0, 0], ["Te", "6c", 0, 0, 0.2133], ["Te", "9e", 0.5, 0, 0], ["Te", "18h", 0.1575, 0.8425, 0.5524]], "relaxed_in": "r²SCAN+rVV10", "starting_structure": "an ordered model of a disordered alloy, made by putting other elements into a structure from the Materials Project or the Crystallography Open Database and relaxing it with the learned potential PET-OMat"}, "values": {"host_band_gap_eV": 1.02, "stable_charges": [0, -1], "further_charges_may_be_stable": true, "transition_levels": [{"charges": "0/-1", "above_valence_band_eV": null, "below_conduction_band_eV": null}]}, "ground_state": {"method": "r²SCAN+rVV10", "program": "our DFT code", "energy_above_hull_meV_per_atom": 8, "magnetic_order": "none"}, "notes_on_the_results": {"notes": ["VASP then relaxed the perfect cell and four of the defect's structures in HSE06, on the same lattice but without dispersion forces. The perfect cell's atoms moved by up to 0.07 Å, which gained 0.13 eV, and the defect's structures were given the same moves beforehand. The valence-band top is the perfect cell's highest level, moved by r²SCAN's step from its k-point to the true top. The gap of 1.02 eV is HSE06's by our DFT code on r²SCAN's structure, plus the 0.04 eV by which relaxing widened it at the cell's k-point. These values leave out spin–orbit coupling, which narrows the ground state's gap by 0.08 eV.", "With r²SCAN+rVV10, VASP also relaxed the states that are stable or nearly so in a larger supercell, of 120 atoms whose images lie 16.6 Å apart, and corrected them likewise. That changed their energies by +0.04 eV at −1. HSE06 wasn't run in that cell, and its energies at those charges are given the same changes.", "As the Fermi level rises through the gap, the defect's charge goes from 0 to −1. (0/−1) isn't settled: at a charge of 0, a further hole may well be held like the one before it, but this method can't show by how much. It isn't known whether the defect can turn positive.", "Counting from the valence-band top, the study from r²SCAN+rVV10's energies, in HSE06's gap of 0.98 eV on r²SCAN's structure, has (0/−1) not settled.", "At a charge of −1, with five unpaired electrons and 97% of the atoms' spin on one Mn, it has 6 Te at 2.89 to 3.17 Å, where Sc had 6 Te at 2.92 to 3.00 Å.", "In HSE06 some of the charge is in a band at a charge of +4 and 0, so those are left out.", "The defect's own relaxation in HSE06 gained 0.02 eV at −1 and 0.06 eV at −2.", "These further numbers aren't settled. A state at a charge of 0 isn't counted, since some of the charge is in a band. If it is counted, then by HSE06's own states, at +4, 0, −1 and −2, (0/−1) lies 0.03 eV above the valence-band top. The energy of so spread a hole depends on the cell. At its one k-point, the perfect crystal's highest filled level lies 0.15 eV below the valence-band top, and the hole gains up to 0.07 eV by exchange with itself."]}, "run_times": {"this_property": ["Our DFT code, r²SCAN single point (20 atoms, 16 k-points): 10 s on 4 vCPUs (AMD EPYC).", "Our DFT code, r²SCAN single point (20 atoms, 108 k-points): 12 s on 16 vCPUs (AMD EPYC).", "Our DFT code, r²SCAN single point with band energies, 2 runs (20 atoms, 49 k-points): 12 s (bands at 19 k-points) and 15 s (bands at 39 k-points) on 16 vCPUs (AMD EPYC).", "Our DFT code, r²SCAN single point with band energies (20 atoms, 36 k-points, bands at 4 k-points): 14 s on 4 vCPUs (AMD EPYC).", "Our DFT code, HSE06 single point with band energies (20 atoms, 25 k-points, bands at 4 k-points): 2.4 min on 32 vCPUs (AMD EPYC).", "Our DFT code, r²SCAN DFPT Γ-point phonons, permittivity and Born charges with their ground state (20 atoms, 49 k-points, 196-point k-mesh for the density and further k-points of its own for the field's response): 9.3 min on 16 vCPUs (AMD EPYC).", "pydefect, finite-size charge corrections, 50 runs: 1 to 4 s each on 4 vCPUs (AMD EPYC), summing to 2.2 min.", "Its runs, timed or not, include those on the perfect crystal, and the semilocal search for the defect's structures."]}}